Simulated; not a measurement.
{"formula": "SrBi6O4(PO4)4", "space_group": "P-1", "property": "point defect", "of": {"defect": "Li on Sr's site"}, "method": {"name": "DD-RSH-CAM supercell at one k-point, with the atoms held where r²SCAN left them after a search in PBEsol, and corrected for its size", "program": "VASP 6.6.1, with our DFT code for the band gap and the permittivities, and pydefect 0.10.1 for the correction", "known_error": "Four deep acceptors' levels were 0.4 to 1.2 eV deeper than measured."}, "notes": ["Charges from +1 to −1 were calculated, in a supercell of 93 atoms whose images lie 10.1 Å apart. There, at one mean-value k-point, away from Γ, VASP relaxed nine defect structures with PBEsol, and then, with r²SCAN, the best at each charge that the defect held. A relaxation stops, often at its first step in the second functional, once it is predicted to gain under 4 meV more in the first or 8 meV in the second, and that gain is counted. One that runs out of steps may have up to 50 meV left. The size correction (after Kumagai and Oba) uses a static permittivity of 17 to 58 by axis.", "Only the nearest neighbours are listed, so longer bonds may be left out.", "In our tests on nine oxides of Zn, Cd or main-group metals, DD-RSH-CAM's gap was always wider than the measured one, by 0.7 eV on average. So this gap may be too wide, and levels may lie nearer one edge or both than is given.", "The remaining notes are on the crystal's structure and ground state.", "With spin–orbit coupling a gap in r²SCAN is usually too narrow, so it needn't be nearer the real one than the gap without."], "caution": "Some of these results are doubtful; see the notes after them.", "structure": {"cell": {"a": 6.979, "b": 7.625, "c": 9.215, "alpha": 107.25, "beta": 93.22, "gamma": 112.18}, "sites": [["Sr", "1a", 0, 0, 0], ["Bi", "2i", 0.1941, 0.6954, 0.6731], ["Bi", "2i", 0.3322, 0.1262, 0.5102], ["Bi", "2i", 0.4352, 0.7892, 0.0837], ["P", "2i", 0.0475, 0.2684, 0.7581], ["P", "2i", 0.3456, 0.3982, 0.2576], ["O", "2i", 0.0477, 0.7891, 0.4142], ["O", "2i", 0.1228, 0.8269, 0.1556], ["O", "2i", 0.1288, 0.261, 0.2782], ["O", "2i", 0.1493, 0.5005, 0.8333], ["O", "2i", 0.2123, 0.1779, 0.76], ["O", "2i", 0.3226, 0.9057, 0.9011], ["O", "2i", 0.353, 0.3261, 0.0844], ["O", "2i", 0.3737, 0.6196, 0.314], ["O", "2i", 0.4449, 0.9702, 0.6343], ["O", "2i", 0.4805, 0.6218, 0.6457]], "relaxed_in": "r²SCAN", "starting_structure": "a measured one from the Crystallography Open Database"}, "values": {"host_band_gap_eV": 6.05, "stable_charges": [0, -1], "further_charges_may_be_stable": true, "transition_levels": [{"charges": "0/-1", "above_valence_band_eV": 1.17, "below_conduction_band_eV": 4.88}]}, "ground_state": {"method": "r²SCAN", "program": "our DFT code", "energy_above_hull_meV_per_atom": 0, "magnetic_order": "none"}, "notes_on_the_results": {"notes": ["VASP then ran DD-RSH-CAM on two of the defect's structures and on the perfect cell, with the atoms held. Those are the states that were stable in r²SCAN or might become so, and the hybrid hasn't tested any other charge. The valence-band top is the perfect cell's highest level, moved by r²SCAN's step from its k-point to the true top, and the gap of 6.0 eV is DD-RSH-CAM's by our DFT code. These values leave out spin–orbit coupling, which narrows the ground state's gap by 0.55 eV. DD-RSH-CAM's share of exact exchange falls from 100% at short range to 24% at long range, which is the inverse of the crystal's electronic permittivity, and is half way between at 0.4 Å.", "As the Fermi level rises through the gap, the defect's charge goes from 0 to −1. (0/−1) lies 1.17 eV above the valence-band top and 4.88 eV below the conduction-band bottom. No positive state was found to be stable in the gap (but no starting structure put a second hole into the first one's distortion).", "Counting from the valence-band top, the study from r²SCAN's energies, in HSE06's gap of 4.9 eV, has (0/−1) at 0.83 eV. That puts (0/−1) 4.10 eV below HSE06's conduction-band bottom. That study's energy at a charge of 0 isn't plain r²SCAN's, whose self-interaction tends to spread a carrier. The trapped hole's energy is taken from its orbital, as calculated in the same structure without that carrier.", "At a charge of −1, it has 5 O at 2.08 to 2.37 Å, where Sr had 8 O at 2.52 to 2.74 Å (of which 4 O are now 2.86 to 3.35 Å away), and lies 0.8 Å off the site. At a charge of 0, with one unpaired electron and 70% of the atoms' spin on one O, it has 4 O at 2.02 to 2.16 Å, where Sr had 8 O at 2.52 to 2.74 Å (of which 4 O are now 2.89 to 3.55 Å away), and lies 0.7 Å off the site.", "At a charge of 0, DD-RSH-CAM leaves a force of 2.1 eV/Å, net of any in the perfect cell, on an atom, so that state might gain up to some tenths of an eV by relaxing. With self-interaction taken out, the study in r²SCAN traps a hole 0.83 eV from the valence-band top, at a charge of 0. Methods can differ by half an eV or more on such a carrier, even on one structure.", "The remaining notes are on the crystal's structure and ground state.", "Without spin–orbit coupling, a wide gap in r²SCAN of an oxide of Bi is typically within about 10% of the measured edge of absorption."]}, "run_times": {"this_property": ["Our DFT code, r²SCAN DFPT permittivity and Born charges with their ground state (31 atoms, 24 k-points, further k-points of its own for the field's response): 35 s on 16 vCPUs (AMD EPYC).", "Our DFT code, RPA@r²SCAN dielectric matrix at one q-point with its ground state (31 atoms, 2 k-points, 1,776 empty bands, 150 eV screening cutoff): 73 s on 16 vCPUs (AMD EPYC).", "Our DFT code, DD-RSH-CAM single point (31 atoms, 18 k-points): 2.6 min on 16 vCPUs (AMD EPYC).", "Our DFT code, DD-RSH-CAM's screened stand-in single point with band energies (31 atoms, 18 k-points, bands at 4 k-points): 3.8 min on 16 vCPUs (AMD EPYC).", "Our DFT code, r²SCAN single point (31 atoms, 24 k-points): 7 s on 16 vCPUs (AMD EPYC).", "Our DFT code, HSE06 single point with band energies (31 atoms, 18 k-points, bands at 4 k-points): 3.6 min on 16 vCPUs (AMD EPYC).", "Our DFT code, r²SCAN single point with band energies (31 atoms, 60 k-points, bands at 4 k-points): 19 s on 16 vCPUs (AMD EPYC).", "Our DFT code, r²SCAN DFPT Γ-point phonons, permittivity and Born charges with their ground state (31 atoms, 24 k-points, further k-points of its own for the field's response): 2.0 min on 16 vCPUs (AMD EPYC).", "pydefect, finite-size charge corrections, 24 runs: 2 to 8 s each on 4 vCPUs, summing to 77 s.", "Its runs, timed or not, include those on the perfect crystal, and the semilocal search for the defect's structures."]}}